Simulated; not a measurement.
{"material": "amorphous Ge₂₅Sb₁₇Se₄₄Te₁₄", "nominal_atomic_percent": {"Ge": 25.0, "Sb": 17.0, "Se": 44.0, "Te": 14.0}, "how_its_cells_were_made": "A learned potential (a NEP) cooled 6 melts of about 100 atoms (starting temperature 1200 K) at 0.7 K/ps, under 0.3 GPa, and another, PET-MAD, annealed them. VASP, in r²SCAN+rVV10 without spin, then relaxed each glass's atoms and volume at 0 K. The melts were cooled under a load, which was chosen to bring six trial glasses near their measured densities. So fast a quench leaves more disorder than a real glass has, and the composition may really crystallise or unmix.", "cell": "Number 1 of 6. One cell's values scatter about the glass's.", "atoms_in_the_cell": {"Ge": 24, "Sb": 16, "Se": 43, "Te": 14}, "structure": {"method": "A learned potential's quench, last relaxed in r²SCAN+rVV10 by our DFT code.", "cubic_cell_side_angstrom": 14.317, "positions_angstrom": {"Ge": [[1.09, 9.03, 4.6], [3.69, 6.52, 5.93], [8.37, 4.11, 8.87], [12.84, 7.84, 11.63], [5.42, 2.59, 9.74], [0.0, 5.5, 5.47], [13.8, 4.49, 2.26], [13.65, 0.57, 7.39], [13.51, 11.16, 11.34], [13.84, 8.32, 7.97], [11.92, 4.61, 13.88], [4.06, 6.18, 13.96], [13.39, 0.48, 10.95], [9.77, 1.39, 10.68], [7.96, 4.95, 5.26], [5.63, 10.63, 3.97], [5.39, 9.46, 0.62], [2.65, 0.21, 13.3], [5.37, 12.3, 11.62], [9.23, 3.67, 1.48], [7.98, 11.97, 1.91], [6.26, 6.83, 8.64], [2.81, 2.3, 6.96], [12.64, 11.07, 3.46]], "Sb": [[6.41, 7.36, 3.44], [2.53, 5.4, 10.13], [5.91, 13.78, 6.79], [11.09, 1.52, 7.21], [9.24, 10.02, 5.4], [1.75, 6.44, 2.15], [1.43, 3.55, 13.73], [4.88, 8.94, 11.53], [10.34, 8.34, 10.78], [11.07, 10.28, 14.26], [8.42, 0.43, 13.9], [6.32, 11.23, 8.25], [3.43, 13.95, 3.35], [12.61, 0.67, 3.45], [6.99, 1.21, 3.16], [11.77, 11.4, 6.04]], "Se": [[13.61, 7.49, 4.35], [8.58, 2.74, 4.74], [12.76, 3.98, 4.53], [6.23, 8.78, 5.65], [7.76, 12.03, 4.42], [3.21, 8.19, 3.83], [6.17, 7.19, 13.91], [8.82, 6.49, 3.66], [0.0, 5.96, 7.81], [7.58, 9.49, 1.83], [3.7, 11.13, 10.48], [13.45, 13.26, 13.02], [0.33, 8.6, 10.23], [4.57, 1.75, 4.22], [3.93, 4.24, 8.23], [3.8, 4.93, 1.66], [13.19, 2.71, 0.49], [4.88, 0.13, 12.5], [10.08, 14.16, 8.9], [0.67, 10.64, 2.95], [12.42, 12.9, 1.95], [13.46, 9.34, 13.46], [3.81, 7.51, 9.39], [11.62, 8.83, 7.64], [10.52, 3.5, 9.8], [7.65, 1.74, 11.64], [7.01, 8.78, 10.08], [9.8, 1.18, 1.7], [10.82, 0.52, 12.61], [2.7, 1.72, 0.81], [11.28, 9.39, 2.46], [3.93, 4.44, 12.27], [5.57, 5.05, 4.84], [9.73, 4.11, 13.35], [12.19, 6.09, 1.36], [9.08, 5.7, 7.21], [2.19, 7.58, 13.98], [7.14, 12.81, 10.15], [7.07, 2.39, 7.91], [7.03, 5.22, 10.45], [6.56, 10.73, 13.04], [8.88, 10.98, 7.76], [2.14, 4.79, 4.75]], "Te": [[10.79, 11.09, 11.03], [9.73, 7.94, 13.54], [6.68, 2.74, 0.8], [10.54, 13.98, 5.11], [5.42, 12.93, 1.55], [1.53, 1.71, 11.47], [3.91, 12.19, 5.59], [0.07, 13.04, 9.15], [3.97, 0.38, 8.63], [1.27, 9.99, 6.98], [0.42, 14.07, 5.15], [0.44, 2.75, 8.19], [1.47, 12.29, 13.65], [13.34, 5.26, 11.79]]}}, "density": {"method": "The volume that VASP's r²SCAN+rVV10 gave after the learned potential's quench.", "known_error": "It was about 4% under the measured density in 32 chalcogenide glasses and films.", "g_per_cm3": 5.02}, "thermal_conductivity": {"method": "Calculated by the harmonic theory of Allen and Feldman, in r²SCAN+rVV10 without spin, by our plane-wave PAW DFT code. That relaxed the cell's atoms again at its volume, to 0.003 eV/Å, and found its force constants by perturbation theory, at 300 eV and Γ. They were interpolated to 4×4×4 wavevectors, with the long-ranged forces of the Born charges. A mode's diffusivity sums its couplings to the others by the heat flux, and we gave that sum's delta function a Gaussian's standard deviation of 0.37 meV, which is four spacings of the lower half of the modes. The modes have Bose–Einstein statistics, and the structure is frozen at every temperature. Anharmonicity, the long free paths of sound waves, any electrons' heat and a film's interfaces are left out.", "known_error": "It usually reads low, and it failed its check on changes. For about 35 chalcogenide glasses and films at room temperature, it gave a median of about 0.75 of the measured value, and 0.6 to 1.15 for eight in ten. Most bulk selenides read about 0.7, as did Ge₂Sb₂Te₅, the best-measured film, while one laboratory's films and two Te-rich glasses mostly read high. It followed the changes among bulk Ge–Ga–Se glasses, but among like tellurides it did worse than assuming none. Other temperatures are unchecked, and many such glasses soften or crystallise below 600 K.", "at_300_k_w_per_m_k": 0.15, "along_x_y_and_z_at_300_k_w_per_m_k": [0.126, 0.153, 0.173], "by_temperature_w_per_m_k": {"100 K": 0.138, "150 K": 0.145, "200 K": 0.148, "250 K": 0.15, "300 K": 0.15, "400 K": 0.151, "500 K": 0.152, "600 K": 0.152}}, "dielectric_response": {"method": "Perturbation theory in r²SCAN+rVV10 by our DFT code, on one shifted k-point, with the ions' part from the harmonic modes at Γ. One soft mode can dominate that part in a cell.", "known_error": "These weren't checked against measurements, and defect levels in a quenched cell's gap can inflate them. In 99 chalcogenide cells the electronic constant was a median 6% above that of a method in VASP, and the static one 9%.", "electronic_dielectric_constant": 10.7, "static_dielectric_constant": 21.7, "mean_born_charges_e": {"Ge": 2.38, "Sb": 2.88, "Se": -1.91, "Te": -1.49}}, "run_times": ["r²SCAN+rVV10 relaxation, perturbation theory with a field and Allen–Feldman sums in our DFT code (97 atoms): 1,014 s on 16 vCPUs (AMD EPYC)."]}